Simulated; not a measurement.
{"formula": "HgCd2Te3", "space_group": "Cmc2_1", "property": "Raman spectrum", "method": {"name": "harmonic modes at Γ, from force constants by displacements in r²SCAN+rVV10, and Born charges and Raman tensors by perturbation theory in r²SCAN, with Placzek's formula for a powder's areas at 532 nm and 300 K, off resonance", "program": "The DFT code, with our own scripts for the modes, their symmetries and their areas", "known_error": "In our tests on 40 insulators, half of 110 measured Raman lines were met within 1.4%, and nine in ten within 7%."}, "notes": ["Strongest means of largest area. Widths aren't calculated, and a narrow line may stand taller.", "Only a few kinds of bond are examined in naming a mode's motion, so it may also stretch others.", "Stability away from Γ wasn't calculated.", "The values leave out spin–orbit coupling.", "The remaining notes are on the crystal's structure and ground state.", "The ground state's two gaps alone don't show whether spin–orbit coupling has inverted the bands.", "Without spin–orbit coupling, a narrow gap in r²SCAN+rVV10 of a compound of Sb, Te, Hg or Tl can be too wide as well as too narrow.", "With spin–orbit coupling a gap in r²SCAN+rVV10 is usually too narrow, unless the bands are inverted, so it needn't be nearer the real one than the gap without."], "caution": "Some of these results are doubtful; see the notes after them.", "structure": {"cell": {"a": 13.802, "b": 7.971, "c": 7.563}, "sites": [["Hg", "4a", 0, 0.1668, 0], ["Cd", "8b", 0.1669, 0.3333, 0.4988], ["Te", "4a", 0, 0.167, 0.374], ["Te", "8b", 0.1669, 0.3338, 0.8723]], "relaxed_in": "r²SCAN+rVV10", "starting_structure": "a calculated one from the Open Quantum Materials Database"}, "values": {"lines_allowed_by_symmetry": 33, "strongest_line_cm-1": null, "strongest_line_percent_of_area": null, "strongest_line_efficiency_1e-9_per_cm_per_sr": null, "total_efficiency_1e-9_per_cm_per_sr": null, "lines": [{"frequency_cm-1": 20, "symmetry": "A1", "area_percent_of_strongest": null, "kinetic_energy_and_motion": "Hg 52%, Te 32%, Cd 16%"}, {"frequency_cm-1": 21, "symmetry": "A2", "area_percent_of_strongest": null, "kinetic_energy_and_motion": "Hg 42%, Te 36%, Cd 23%"}, {"frequency_cm-1": 32, "symmetry": "B2", "area_percent_of_strongest": null, "kinetic_energy_and_motion": "Hg 61%, Te 24%, Cd 15%"}, {"frequency_cm-1": 32, "symmetry": "A1", "area_percent_of_strongest": null, "kinetic_energy_and_motion": "Hg 40%, Cd 31%, Te 30%"}, {"frequency_cm-1": 34, "symmetry": "B1", "area_percent_of_strongest": null, "kinetic_energy_and_motion": "Hg 40%, Cd 35%, Te 25%"}, {"frequency_cm-1": 38, "symmetry": "A1", "area_percent_of_strongest": null, "kinetic_energy_and_motion": "Cd 50%, Te 31%, Hg 19%"}, {"frequency_cm-1": 40, "symmetry": "A2", "area_percent_of_strongest": null, "kinetic_energy_and_motion": "Cd 43%, Te 35%, Hg 22%"}, {"frequency_cm-1": 40, "symmetry": "B2", "area_percent_of_strongest": null, "kinetic_energy_and_motion": "Cd 38%, Te 33%, Hg 29%"}, {"frequency_cm-1": 44, "symmetry": "B1", "area_percent_of_strongest": null, "kinetic_energy_and_motion": "Cd 63%, Te 37%"}, {"frequency_cm-1": 44, "symmetry": "A2", "area_percent_of_strongest": null, "kinetic_energy_and_motion": "Cd 61%, Te 38%"}, {"frequency_cm-1": 91, "symmetry": "B2", "area_percent_of_strongest": null, "kinetic_energy_and_motion": "Hg 43%, Cd 34%, Te 23%"}, {"frequency_cm-1": 94, "symmetry": "A1", "area_percent_of_strongest": null, "kinetic_energy_and_motion": "Cd 43%, Hg 30%, Te 27%"}, {"frequency_cm-1": 97, "symmetry": "B1", "area_percent_of_strongest": null, "kinetic_energy_and_motion": "Cd 50%, Te 30%, Hg 20%"}, {"frequency_cm-1": 97, "symmetry": "A2", "area_percent_of_strongest": null, "kinetic_energy_and_motion": "Cd 49%, Te 31%, Hg 21%"}, {"frequency_cm-1": 102, "symmetry": "B2", "area_percent_of_strongest": null, "kinetic_energy_and_motion": "Cd 54%, Te 34%"}, {"frequency_cm-1": 122, "symmetry": "B2", "area_percent_of_strongest": null, "kinetic_energy_and_motion": "Te 83%; stretches Hg–Te"}, {"frequency_cm-1": 122, "symmetry": "A2", "area_percent_of_strongest": null, "kinetic_energy_and_motion": "Te 85%; stretches Hg–Te and Cd–Te"}, {"frequency_cm-1": 123, "symmetry": "B1", "area_percent_of_strongest": null, "kinetic_energy_and_motion": "Te 82%; stretches Hg–Te and Cd–Te"}, {"frequency_cm-1": 123, "symmetry": "A1", "area_percent_of_strongest": null, "kinetic_energy_and_motion": "Te 85%; stretches Hg–Te"}, {"frequency_cm-1": 125, "symmetry": "A1", "area_percent_of_strongest": null, "kinetic_energy_and_motion": "Te 65%, Hg 19%, Cd 15%; stretches Hg–Te"}, {"frequency_cm-1": 133, "symmetry": "B2", "area_percent_of_strongest": null, "kinetic_energy_and_motion": "Te 62%, Cd 31%; stretches Cd–Te and Hg–Te"}, {"frequency_cm-1": 136, "symmetry": "B1", "area_percent_of_strongest": null, "kinetic_energy_and_motion": "Cd 50%, Te 49%; stretches Cd–Te"}, {"frequency_cm-1": 136, "symmetry": "A2", "area_percent_of_strongest": null, "kinetic_energy_and_motion": "Te 53%, Cd 45%; stretches Cd–Te"}, {"frequency_cm-1": 137, "symmetry": "A1", "area_percent_of_strongest": null, "kinetic_energy_and_motion": "Te 53%, Cd 45%; stretches Cd–Te"}, {"frequency_cm-1": 139, "symmetry": "B2", "area_percent_of_strongest": null, "kinetic_energy_and_motion": "Te 73%, Cd 20%; stretches Hg–Te and Cd–Te"}, {"frequency_cm-1": 147, "symmetry": "A1", "area_percent_of_strongest": null, "kinetic_energy_and_motion": "Te 60%, Cd 38%; stretches Cd–Te"}, {"frequency_cm-1": 147, "symmetry": "B2", "area_percent_of_strongest": null, "kinetic_energy_and_motion": "Te 62%, Cd 38%; stretches Cd–Te"}, {"frequency_cm-1": 149, "symmetry": "A2", "area_percent_of_strongest": null, "kinetic_energy_and_motion": "Te 61%, Cd 38%; stretches Cd–Te"}, {"frequency_cm-1": 150, "symmetry": "B2", "area_percent_of_strongest": null, "kinetic_energy_and_motion": "Te 59%, Cd 40%; stretches Cd–Te"}, {"frequency_cm-1": 150, "symmetry": "B1", "area_percent_of_strongest": null, "kinetic_energy_and_motion": "Te 62%, Cd 37%; stretches Cd–Te"}, {"frequency_cm-1": 151, "symmetry": "A2", "area_percent_of_strongest": null, "kinetic_energy_and_motion": "Te 61%, Cd 39%; stretches Cd–Te"}, {"frequency_cm-1": 154, "symmetry": "A1", "area_percent_of_strongest": null, "kinetic_energy_and_motion": "Te 68%, Cd 30%; stretches Cd–Te"}, {"frequency_cm-1": 154, "symmetry": "B1", "area_percent_of_strongest": null, "kinetic_energy_and_motion": "Te 68%, Cd 31%; stretches Cd–Te"}], "optical_modes_by_where_symmetry_allows_them": {"Raman": "8A2", "Raman and infrared": "9A1 + 7B1 + 9B2"}, "mean_electronic_permittivity": 8.72}, "ground_state": {"method": "r²SCAN+rVV10", "program": "dft", "energy_above_hull_meV_per_atom": 8, "magnetic_order": "none"}, "notes_on_the_results": {"notes": ["In r²SCAN+rVV10 the least direct gap is only 0.66 eV, under our limit of 0.7 eV, below which a response of third order depends strongly on the gap, and may not be converged. So the lines' areas are unsettled, and nothing that rests on them counts as a value.", "Its lines under 50 cm⁻¹ aren't counted among the strongest, in the shares or in the efficiencies. They lie close to the laser's own line, and their areas go nearly as the inverse square of an unsure frequency. As calculated, and in percent of the strongest line above 50 cm⁻¹, those areas are 111 at 20, 26 at 21, 163 at 32, 440 at 32, 161 at 34, 202 at 38, 177 at 40, 72 at 40, 2 at 44 and 8 at 44 cm⁻¹.", "By the unsettled areas, the line of largest area above 50 cm⁻¹, at 123 cm⁻¹ and of symmetry A1, has an efficiency of 206 × 10⁻⁹ per cm and steradian, and 22% of the area of all the transverse lines above 50 cm⁻¹. Together, they have 932 × 10⁻⁹ per cm and steradian.", "A spectrum might not resolve the strongest and the lines at 121.8, 122.5 and 122.6 cm⁻¹. As one line, they would have an efficiency of 360 × 10⁻⁹ per cm and steradian, but only vibrations that symmetry makes equal count as one line here.", "In the vibration at 123 cm⁻¹, with the largest move of an atom taken as 0.1 Å, the first-order changes of length include 0.00 to +0.05 Å for Cd–Te (2.82 Å long) and −0.12 to +0.02 Å for Hg–Te (2.83 Å long).", "For the three strongest lines above 50 cm⁻¹ by the unsettled areas, the sites with at least 15% of the kinetic energy are: Te2 (78%) in the A1 line at 123 cm⁻¹; Cd (43%), Hg (30%) and Te1 (25%) in the A1 line at 94 cm⁻¹; Te1 (61%), Hg (19%) and Cd (15%) in the A1 line at 125 cm⁻¹. An element's sites are numbered in the structure's order.", "With a least direct gap of only 0.66 eV in r²SCAN+rVV10, the Raman strengths are rough, and in our test a gap of 1.2 eV gave ZnO the wrong strongest line. They grow fast as a gap narrows, so any error in the gap shows in them, and a laser of 2.33 eV that is near the real gap, or above it, gives other strengths, by resonance.", "Polar modes are given at their transverse frequencies, with only the Raman area that is scattered within about 15 cm⁻¹ of those. Their longitudinal and oblique waves scatter at other frequencies, up to 161 cm⁻¹, and are left out of the lines, the total and the shares."]}, "run_times": {"this_property": ["r²SCAN+rVV10 finite-difference Γ-point phonons with their ground state (12 atoms, 90 k-points): 3.3 min on 16 vCPUs (AMD EPYC).", "r²SCAN DFPT permittivity and Born charges with their ground state (12 atoms, 90 k-points, further k-points of its own for the field's response): 2.2 min on 16 vCPUs (AMD EPYC).", "r²SCAN DFPT Raman tensors and χ⁽²⁾ with their ground state (12 atoms, 3×3×3 k-mesh, 150-point k-mesh for the density and further k-points of its own for the field's response): 34 min on 16 vCPUs (Intel Xeon).", "Together these used 11 vCPU-hours."]}}